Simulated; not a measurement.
{"formula": "CaHPO4·2H2O", "space_group": "Cc", "property": "piezoelectric response", "method": {"name": "r²SCAN+rVV10, from the Berry phases and stresses of strained cells, the Born charges and the vibrations at Γ, at 0 K, with the response to a field in r²SCAN", "program": "dft", "known_error": "In our tests of r²SCAN on three crystals like wurtzite, d₃₃ was 2 to 20% from the measured one, and a soft crystal's coefficients, or those whose electrons' and atoms' parts largely cancel, can be much further off."}, "notes": ["The H nuclei's zero-point motion is left out, and can change the response greatly where a hydrogen bond is short or a group of atoms turns easily.", "The coefficients are the independent ones of one domain, in Voigt's notation, with x along a and y in the plane of a and b. e is for a held strain, and d for a free crystal. Both change sign in the inverted crystal.", "The remaining notes are on the crystal's structure and ground state.", "The gap in r²SCAN+rVV10 is typically 20 to 30% too narrow, by our tests."], "structure": {"cell": {"a": 6.279, "b": 15.057, "c": 5.773, "beta": 119.43}, "sites": [["Ca", "4a", 0, 0.171, 0], ["H", "4a", 0.0973, 0.4341, 0.0972], ["H", "4a", 0.2435, 0.0867, 0.5341], ["H", "4a", 0.2494, 0.0079, 0.3588], ["H", "4a", 0.2663, 0.4874, 0.753], ["H", "4a", 0.2919, 0.3296, 0.8895], ["P", "4a", 0.4823, 0.1771, 0.9857], ["O", "4a", 0.0731, 0.2822, 0.3099], ["O", "4a", 0.2199, 0.3683, 0.7276], ["O", "4a", 0.2475, 0.0732, 0.3688], ["O", "4a", 0.2622, 0.4482, 0.2377], ["O", "4a", 0.2879, 0.1059, 0.8517], ["O", "4a", 0.387, 0.2472, 0.1061]], "relaxed_in": "r²SCAN+rVV10", "starting_structure": "a measured one, of the deuterated compound, from the Crystallography Open Database"}, "values": {"largest_longitudinal_e_C_per_m2": 0.43, "largest_longitudinal_d_pC_per_N": 5.4, "largest_shear_d_pC_per_N": 7.9, "size_of_hydrostatic_d_pC_per_N": 3.8, "largest_longitudinal_g_mV_m_per_N": 95.8, "largest_thickness_coupling_k2_percent": 3.7, "largest_shear_thickness_coupling_k2_percent": 3.6, "largest_clamped_film_e31f_C_per_m2": 0.25, "largest_harvesting_figure_GPa": 1.1, "e_C_per_m2": {"e11": 0.23, "e12": 0.05, "e13": 0.06, "e15": 0.04, "e24": -0.03, "e26": 0.03, "e31": 0.0, "e32": -0.16, "e33": -0.37, "e35": 0.17}, "d_pC_per_N": {"d11": 2.1, "d12": -0.4, "d13": 0.6, "d15": 1.8, "d24": -1.4, "d26": 2.0, "d31": 1.0, "d32": 0.6, "d33": -4.7, "d35": 5.0}, "elastic_constants_GPa": {"C11": 115, "C12": 32.9, "C13": 24.0, "C22": 101, "C23": 52.4, "C33": 81.5, "C44": 19.4, "C55": 28.9, "C66": 13.1, "C15": -3.7, "C25": -2.4, "C35": -7.9, "C46": -3.2}}, "ground_state": {"method": "r²SCAN+rVV10", "program": "dft", "energy_above_hull_meV_per_atom": 0, "magnetic_order": "none"}, "notes_on_the_results": {"notes": ["The longitudinal e is largest in size along (x, y, z) = (−0.30, 0.00, 0.95), at −0.43 C/m². Of that, −0.04 comes from the electrons with the atoms held, and −0.39 from the atoms' shifts.", "A plate's most nearly longitudinal thickness vibration has a coupling k² of up to 3.7%, with the plate's normal along (x, y, z) = (−0.18, 0.00, 0.98). Along it, the static permittivity with the cell held is 6.1, and the stiffness against stretching is 87 GPa. A shear thickness vibration's k² is up to 3.6%, with the normal along (x, y, z) = (0.43, 0.00, 0.90). Its motion is along (x, y, z) = (0.91, 0.00, −0.41), with an e of 0.27 C/m² in size and a stiffness at zero field of 35.9 GPa. The static permittivity along that normal is 5.9.", "In a film that its substrate holds in the plane, the transverse coefficient e₃₁,f, which is the charge on its faces for a stretch in the plane, is up to 0.25 C/m² in size, with the film's normal along (x, y, z) = (0.77, 0.00, 0.64). With that normal, e₃₁,f is −0.25 C/m² for a stretch along (x, y, z) = (−0.64, 0.00, 0.77), against −0.09 for one across that. Of the −0.25, −0.04 comes from the electrons with the atoms held, and −0.21 from the atoms' shifts, to which the vibration at 988 cm⁻¹ (84% O and 15% P, by kinetic energy) gives −0.17. The harvesting figure e₃₁,f²/ε is up to 1.1 GPa, with the normal along (x, y, z) = (0.76, 0.00, 0.65), where the film's relative permittivity is 6.4.", "In size, the largest longitudinal d is 5.4 pC/N, along (x, y, z) = (−0.25, 0.00, 0.97). The largest voltage coefficient g of a plate with electrodes on its faces, which is d over the free crystal's permittivity, both along its normal, is 95.8 mV m/N, along (x, y, z) = (−0.22, 0.00, 0.98). The largest shear coefficient of any cut is 7.9 pC/N in size, with the field along (x, y, z) = (0.38, 0.00, 0.92), and the shear in a plane that contains the field. The hydrostatic coefficient, which is the polarisation that an equal pressure on all sides gives, is 3.8 pC/N in size."]}, "run_times": {"this_property": ["r²SCAN+rVV10 finite-difference Γ-point phonons with their ground state (26 atoms, 40 k-points): 5.3 min on 16 vCPUs (Intel Xeon).", "r²SCAN DFPT permittivity and Born charges with their ground state (26 atoms, 40 k-points, further k-points of its own for the field's response): 14 s on 16 vCPUs (AMD EPYC).", "r²SCAN+rVV10 single point with Berry-phase polarisation, 9 runs (26 atoms, 5×5×5 k-mesh): 12 to 18 s each on 16 vCPUs (Intel Xeon), summing to 2.2 min.", "Together these used 2.1 vCPU-hours."]}}